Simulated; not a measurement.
{"formula": "KOsBr6", "space_group": "C2/c", "property": "altermagnetism and spin splitting", "method": {"name": "r²SCAN+rVV10", "program": "dft", "known_error": "Its classing of a given order agreed with a second analysis for all 137 antiferromagnets in our tests, so it is as sure as the calculated order and structure."}, "notes": ["The values leave out spin–orbit coupling.", "The remaining notes are on the crystal's structure and ground state.", "Without a U, the gap in r²SCAN+rVV10 of a compound with moments on an open d shell can be several times too narrow.", "With spin–orbit coupling a gap in r²SCAN+rVV10 is usually too narrow, so it needn't be nearer the real one than the gap without.", "The magnetic orders were compared without spin–orbit coupling, which is strong on Os, and can change which is lowest.", "r²SCAN+rVV10 can choose the wrong magnetic order, or give one to a crystal that really has none."], "caution": "The crystal's structure or ground state is in some doubt; see the notes after the results.", "structure": {"cell": {"a": 10.134, "b": 8.699, "c": 11.292, "beta": 95.31}, "sites": [["K", "4e", 0, 0.5124, 0.25], ["Os", "4c", 0.25, 0.25, 0], ["Br", "8f", 0.0255, 0.1758, 0.9197], ["Br", "8f", 0.1846, 0.4763, 0.5088], ["Br", "8f", 0.1893, 0.2054, 0.2052]], "relaxed_in": "r²SCAN+rVV10", "starting_structure": "a calculated one from the Alexandria database"}, "values": {"is_altermagnet": false, "largest_spin_moment_within_a_sphere_μB": 1.68, "best_other_order_less_best_altermagnet_meV_per_magnetic_atom": -17}, "ground_state": {"method": "r²SCAN+rVV10", "program": "dft", "energy_above_hull_meV_per_atom": 0, "magnetic_order": "antiferromagnetic"}, "notes_on_the_results": {"notes": ["In the calculated order, spins are opposed in all of the Os–Os pairs at 6.68 Å and in all at 7.13 Å. The real crystal's pattern can be another.", "It isn't an altermagnet, since a translation takes one spin's atoms to the other's, which makes the two spins' bands the same at every k-point. Of the orders that were searched, the best altermagnet lies 17 meV per Os higher. That compares the best order of each sort on the structure and k-points of the search's rougher runs, and so leaves out what each gains by relaxing.", "The remaining notes are on the crystal's structure and ground state.", "The ground state's band edges weren't searched for again with spin–orbit coupling, so its gap with that may be too wide."]}}